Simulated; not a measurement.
{"formula": "Cs2NaBiCl6", "space_group": "Fm-3m", "property": "Bader charges", "method": {"name": "r²SCAN+rVV10, with Bader's analysis of the density", "program": "our DFT code", "known_error": "In our tests on over 100 crystals, our DFT code's and VASP's mean charges of an element differed by 0.01 e in the median, and by about 0.3 e at most, in perchlorates, where our DFT code's match a calculation with all the electrons."}, "notes": ["A Bader charge is not an oxidation state: in a salt it's usually smaller, and in an alloy it also counts how the atoms share the space.", "Our own script averages the atoms' charges, and gives any maximum of the density on a bond between two like atoms of a non-metal or metalloid to those atoms.", "The values leave out spin–orbit coupling.", "The remaining notes are on the crystal's structure and ground state.", "Without spin–orbit coupling, the gap in r²SCAN+rVV10 of a compound of Pb, Bi or Po can be far wider than the real one, as it is in PbTe and Bi₂Te₃.", "With spin–orbit coupling a gap in r²SCAN+rVV10 is usually too narrow, so it needn't be nearer the real one than the gap without."], "structure": {"cell": {"a": 10.767}, "sites": [["Cs", "8c", 0.25, 0.25, 0.25], ["Na", "4a", 0, 0, 0], ["Bi", "4b", 0.5, 0.5, 0.5], ["Cl", "24e", 0.2502, 0, 0]], "relaxed_in": "r²SCAN+rVV10", "starting_structure": "a measured one from the Crystallography Open Database"}, "values": {"mean_charges_e": {"Cs": 0.89, "Na": 0.88, "Bi": 1.77, "Cl": -0.74}, "mean_basin_volumes_Å3": {"Cs": 39.7, "Na": 8.5, "Bi": 19.4, "Cl": 34.1}}, "ground_state": {"method": "r²SCAN+rVV10", "program": "our DFT code", "energy_above_hull_meV_per_atom": 0, "magnetic_order": "none"}, "run_times": {"this_property": ["Our DFT code, r²SCAN+rVV10 single point with Bader charges (10 atoms, 5×5×5 k-mesh): 12 s on 4 vCPUs (AMD EPYC)."]}}